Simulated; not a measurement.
{"material": "Hf0.5Zr0.5O2 with Sc on 3.12% of the cation sites and P on 3.12% of the cation sites, stress-free", "wanted": "its permittivity, stiffness and piezoelectric constants", "series": ["Hf0.5Zr0.5O2 with 1 Sc on cation sites and 1 X on cation sites, in a cell of 32 formula units, stress-free: the element X changes", "Hf0.5Zr0.5O2 with 1 X on cation sites and 1 P on cation sites, in a cell of 32 formula units, stress-free: the element X changes", "Fluorite oxides with 1 Sc on cation sites and 1 P on cation sites, in a cell of 32 formula units, stress-free: the host changes", "Hf0.5Zr0.5O2 with n Sc on cation sites and n P on cation sites, in a cell of 32 formula units, stress-free: the number n changes"], "method": "Plane-wave PAW DFT in our DFT code, at 0 K, in a neutral periodic cell of 32 formula units, Hf15Zr15ScPO64, with a smooth cutoff centred at 570 eV (510 in HSE06). Structures were searched with the learned potential PET-MAD, and relaxed on the forces of r²SCAN+rVV10. The cations are in one fixed quasi-random arrangement. The search for the tetragonal phase leans against forms in which Hf and Zr lose their eighth bond, so such a form can lie lower. The cell's edges are relaxed and its angles held, but for the monoclinic one. Values in r²SCAN, PBEsol, LDA and HSE06 are each relaxed again in that functional, on its own lattice. Gaps are between the last filled and the first empty level on four k-points that include Γ, after a search for lower electronic states. Optical permittivities and Born charges are by perturbation theory, on k-points that our DFT code refines. The ions' harmonic response, the stiffness and the Berry phases are by finite differences on the k-point (¼, ¼, ¼), and in HSE06 on those four points.", "definitions": "Permittivities are relative and at fixed strain, stiffnesses are at fixed field, and piezoelectric constants are the proper ones. All are those of one domain, with no part from moving walls, hopping defects or a change of phase. Axes 1, 2 and 3 are x, y and z, which lie along or near each cell's a, b and c. In the polar phase a is the long axis, and c points along the polarisation as counted from the fluorite structure. The tetragonal phase has a cell like the fluorite's, and its fourfold axis is that of its largest shift, which is usually a. d33f is along c, with the plane across it clamped. A mean is a third of the trace. The effective polar frequency is that at which one vibration with all the Born charges' strength would give the ions' part of the permittivity. The shifts are means along axis 3, for a field or a strain along it, and linearity is tested only there. Coordinations are Hoppe's effective ones.", "known_errors": ["Mean errors of r²SCAN+rVV10 against measurements at room temperature, with marks that were set beforehand: monoclinic and polar fluorites' static permittivity, 17% on 4 values (mark 25%); bulk yttria-stabilised zirconia's static permittivity, 21% on 4 values (mark 20%) and 44% on 1 change with doping, which misses; doped tetragonal and cubic films' static permittivity, 41% on 6 values (mark 25%), which misses; yttria-stabilised zirconia's optical permittivity, 9% on 1 value (mark 10%).", "For HfO2 and its alloys alone, the sizes were off by these amounts: static permittivity −31 to +145% (8 values).", "For ZrO2 and its alloys alone, the sizes were off by these amounts: static permittivity −11 to +27% (6 values); optical permittivity +9% (1 value).", "Laboratories differ by up to about half on these permittivities. Stiffnesses, piezoelectric constants, strained films and uncompensated vacancies weren't checked against measurements.", "Against denser k-meshes, in one or two doped cells, the semilocal permittivities, stiffnesses and e33 moved by 0.2% at most, and the shears' e by under 2%, but the one k-point splits tetragonal HfO2's two equal principal values by up to 6%.", "In 16 polar cells VASP, along our DFT code's patterns of shifts, differed on average by 2.9% in the ions' part of ε33, 3.7% in e33 and 0.6% in C33.", "In 3 doped hafnias, the standard deviation between two or three quasi-random arrangements was 0 to 2% in the monoclinic phase's mean static permittivity, 1 to 5% in the polar one's, 18 to 39% in the tetragonal one's and 7 to 43% in e33.", "In 5 doped zirconias, the standard deviation between two or three quasi-random arrangements was 0 to 1% in the monoclinic phase's mean static permittivity, 1 to 10% in the polar one's, 2 to 7% in the tetragonal one's and 3 to 32% in e33."], "doubts": ["Some of these results are doubtful; see the notes after them."], "phases": {"polar orthorhombic (Pca2₁)": {"mean_static_permittivity": {"r²SCAN+rVV10": 23.1, "r²SCAN": 24.0, "PBEsol": 24.5, "LDA": 22.9, "HSE06": 23.3}, "static_permittivity_11_22_33": {"r²SCAN+rVV10": [20.0, 24.2, 25.2], "r²SCAN": [20.5, 25.2, 26.4], "PBEsol": [21.3, 26.0, 26.2], "LDA": [20.1, 24.4, 24.3], "HSE06": [19.8, 24.2, 25.8]}, "mean_optical_permittivity": {"r²SCAN+rVV10": 4.81, "r²SCAN": 4.79, "PBEsol": 5.24, "LDA": 5.25, "HSE06": 4.47}, "e33_C_per_m2": {"r²SCAN+rVV10": -1.36, "r²SCAN": -1.27, "PBEsol": -1.27, "LDA": -1.44, "HSE06": -1.26}, "e31_C_per_m2": {"r²SCAN+rVV10": -1.72, "r²SCAN": -2.03, "PBEsol": -1.66, "LDA": -1.33, "HSE06": -2.12}, "e32_C_per_m2": {"r²SCAN+rVV10": -1.62, "r²SCAN": -1.67, "PBEsol": -1.57, "LDA": -1.5, "HSE06": -1.65}, "e15_C_per_m2": {"r²SCAN+rVV10": -0.21, "r²SCAN": -0.27, "PBEsol": -0.2, "LDA": -0.13, "HSE06": -0.3}, "e24_C_per_m2": {"r²SCAN+rVV10": 0.65, "r²SCAN": 0.63, "PBEsol": 0.69, "LDA": 0.72, "HSE06": 0.54}, "d33_pm_per_V": {"r²SCAN+rVV10": -1.8, "r²SCAN": -1.3, "PBEsol": -1.6, "LDA": -2.5, "HSE06": -1.2}, "d31_pm_per_V": {"r²SCAN+rVV10": -3.4, "r²SCAN": -4.9, "PBEsol": -3.4, "LDA": -1.7, "HSE06": -5.5}, "d32_pm_per_V": {"r²SCAN+rVV10": -2.5, "r²SCAN": -2.4, "PBEsol": -2.6, "LDA": -2.4, "HSE06": -2.2}, "d15_pm_per_V": {"r²SCAN+rVV10": -2.6, "r²SCAN": -3.7, "PBEsol": -2.7, "LDA": -1.6, "HSE06": -4.2}, "d24_pm_per_V": {"r²SCAN+rVV10": 7.5, "r²SCAN": 7.5, "PBEsol": 8.7, "LDA": 8.5, "HSE06": 6.3}, "d33f_pm_per_V": {"r²SCAN+rVV10": -3.74, "r²SCAN": -3.5, "PBEsol": -3.62, "LDA": -3.95, "HSE06": -3.42}, "C11_C22_C33_GPa": {"r²SCAN+rVV10": [352, 371, 367], "r²SCAN": [326, 368, 367], "PBEsol": [338, 354, 352], "LDA": [376, 373, 367], "HSE06": [319, 375, 374]}, "C23_C13_C12_GPa": {"r²SCAN+rVV10": [131, 112, 137], "r²SCAN": [130, 102, 126], "PBEsol": [128, 111, 133], "LDA": [136, 127, 152], "HSE06": [130, 97, 122]}, "C44_C55_C66_GPa": {"r²SCAN+rVV10": [87, 82, 118], "r²SCAN": [85, 74, 112], "PBEsol": [80, 76, 111], "LDA": [85, 86, 121], "HSE06": [87, 71, 111]}, "Hill_bulk_and_shear_moduli_GPa": {"r²SCAN+rVV10": [205, 103], "r²SCAN": [196, 99], "PBEsol": [198, 97], "LDA": [216, 104], "HSE06": [195, 99]}, "gap_eV": {"r²SCAN+rVV10": 4.36, "r²SCAN": 4.36, "PBEsol": 3.83, "LDA": 3.83, "HSE06": 5.54}, "lattice_constants_A": {"r²SCAN+rVV10": [5.258, 5.038, 5.069], "r²SCAN": [5.277, 5.049, 5.085], "PBEsol": [5.249, 5.032, 5.063], "LDA": [5.202, 4.993, 5.02], "HSE06": [5.267, 5.045, 5.08]}, "what_explains_them_in_r²SCAN+rVV10": {"volume_per_cation_site_A3": 33.57, "density_g_per_cm3": 7.953, "by_element": {"Sc": {"coordination": 6.5, "bond_A": 2.161, "bader_charge_e": 2.13, "mean_born_charge_e": 4.0, "shift_against_O_pm_per_MV_per_cm": 1.0, "shift_against_O_pm_per_percent_of_strain": -1.2}, "Hf": {"coordination": 6.6, "bond_A": 2.122, "bader_charge_e": 2.73, "mean_born_charge_e": 5.23, "shift_against_O_pm_per_MV_per_cm": 0.84, "shift_against_O_pm_per_percent_of_strain": -1.04}, "Zr": {"coordination": 6.6, "bond_A": 2.14, "bader_charge_e": 2.69, "mean_born_charge_e": 5.32, "shift_against_O_pm_per_MV_per_cm": 0.91, "shift_against_O_pm_per_percent_of_strain": -0.96}, "P": {"coordination": 4.0, "bond_A": 1.568, "bader_charge_e": 3.83, "mean_born_charge_e": 4.13, "shift_against_O_pm_per_MV_per_cm": -0.33, "shift_against_O_pm_per_percent_of_strain": -0.86}, "O": {"coordination": 3.2, "bond_A": 2.094, "bader_charge_e": -1.36, "mean_born_charge_e": -2.6}}, "largest_shear_stress_that_the_held_shape_leaves_GPa": 2.1, "anions'_mean_polar_shift_A": 0.257, "effective_polar_frequency_per_cm": 306, "ions'_part_of_the_permittivity_33": {"linear": 20.4, "between fields of ±1 MV/cm": 20.5}, "with_the_ions_clamped": {"e33_C_per_m2": 0.58, "C33_GPa": 434}, "ions'_part_of_e33_C_per_m2": {"linear": -1.95, "between strains of ±0.5%": -1.95}}}, "tetragonal (P4₂/nmc)": {"mean_static_permittivity": {"r²SCAN+rVV10": 49.1, "r²SCAN": 95.1, "PBEsol": 52.3, "LDA": 40.4, "HSE06": 65.2}, "static_permittivity's_principal_values": {"r²SCAN+rVV10": [21.6, 58.6, 67.1], "r²SCAN": [21.1, 81.8, 182.3], "PBEsol": [24.0, 61.3, 71.7], "LDA": [24.9, 47.2, 49.1], "HSE06": [23.0, 65.0, 107.8]}, "mean_optical_permittivity": {"r²SCAN+rVV10": 4.86, "r²SCAN": 4.83, "PBEsol": 5.3, "LDA": 5.32, "HSE06": 4.53}, "Hill_bulk_and_shear_moduli_GPa": {"r²SCAN+rVV10": [194, 44]}, "gap_eV": {"r²SCAN+rVV10": 4.73, "r²SCAN": 4.73, "PBEsol": 4.18, "LDA": 4.17, "HSE06": 5.91}, "lattice_constants_A": {"r²SCAN+rVV10": [5.178, 5.062, 5.061], "r²SCAN": [5.206, 5.073, 5.072], "PBEsol": [5.16, 5.056, 5.055], "LDA": [5.091, 5.018, 5.017], "HSE06": [5.184, 5.066, 5.065]}, "share_of_Hf_and_Zr_with_eight_bonds_of_those_that_vacancies_allow": {"r²SCAN+rVV10": 0.97, "r²SCAN": 0.93, "PBEsol": 0.97, "LDA": 1.0, "HSE06": 0.97}, "what_explains_them_in_r²SCAN+rVV10": {"volume_per_cation_site_A3": 33.16, "density_g_per_cm3": 8.051, "by_element": {"Sc": {"coordination": 6.7, "bond_A": 2.172, "bader_charge_e": 2.14, "mean_born_charge_e": 4.03, "shift_against_O_pm_per_MV_per_cm": 4.53}, "Hf": {"coordination": 6.5, "bond_A": 2.132, "bader_charge_e": 2.74, "mean_born_charge_e": 5.32, "shift_against_O_pm_per_MV_per_cm": 3.47}, "Zr": {"coordination": 6.6, "bond_A": 2.145, "bader_charge_e": 2.7, "mean_born_charge_e": 5.37, "shift_against_O_pm_per_MV_per_cm": 2.69}, "P": {"coordination": 4.0, "bond_A": 1.565, "bader_charge_e": 3.86, "mean_born_charge_e": 4.1, "shift_against_O_pm_per_MV_per_cm": -1.51}, "O": {"coordination": 3.2, "bond_A": 2.103, "bader_charge_e": -1.37, "mean_born_charge_e": -2.63}}, "largest_shear_stress_that_the_held_shape_leaves_GPa": 0.3, "anions'_mean_tetragonal_shift_along_a_b_c_A": [0.27, 0.06, 0.06], "effective_polar_frequency_per_cm": 198, "ions'_part_of_the_permittivity_33": {"linear": 61.3, "between fields of ±1 MV/cm": 71.8}}}, "monoclinic (P2₁/c)": {"mean_static_permittivity": {"r²SCAN+rVV10": 18.6, "r²SCAN": 19.1, "PBEsol": 19.5, "LDA": 18.5, "HSE06": 18.5}, "static_permittivity's_principal_values": {"r²SCAN+rVV10": [15.7, 19.4, 20.6], "r²SCAN": [16.2, 19.8, 21.2], "PBEsol": [16.6, 20.4, 21.7], "LDA": [15.6, 19.2, 20.6], "HSE06": [15.9, 19.0, 20.5]}, "mean_optical_permittivity": {"r²SCAN+rVV10": 4.65, "r²SCAN": 4.62, "PBEsol": 5.05, "LDA": 5.06, "HSE06": 4.32}, "Hill_bulk_and_shear_moduli_GPa": {"r²SCAN+rVV10": [190, 90]}, "gap_eV": {"r²SCAN+rVV10": 4.28, "r²SCAN": 4.31, "PBEsol": 3.74, "LDA": 3.71, "HSE06": 5.48}, "lattice_constants_A": {"r²SCAN+rVV10": [5.312, 5.129, 5.165], "r²SCAN": [5.337, 5.15, 5.166], "PBEsol": [5.308, 5.127, 5.158], "LDA": [5.255, 5.081, 5.123], "HSE06": [5.332, 5.153, 5.153]}, "what_explains_them_in_r²SCAN+rVV10": {"angles_deg": [90.0, 90.0, 98.8], "volume_per_cation_site_A3": 34.77, "density_g_per_cm3": 7.68, "by_element": {"Sc": {"coordination": 6.4, "bond_A": 2.144, "bader_charge_e": 2.13, "mean_born_charge_e": 3.98, "shift_against_O_pm_per_MV_per_cm": 0.74}, "Hf": {"coordination": 6.6, "bond_A": 2.122, "bader_charge_e": 2.72, "mean_born_charge_e": 5.21, "shift_against_O_pm_per_MV_per_cm": 0.59}, "Zr": {"coordination": 6.6, "bond_A": 2.133, "bader_charge_e": 2.68, "mean_born_charge_e": 5.22, "shift_against_O_pm_per_MV_per_cm": 0.57}, "P": {"coordination": 4.0, "bond_A": 1.56, "bader_charge_e": 3.84, "mean_born_charge_e": 4.14, "shift_against_O_pm_per_MV_per_cm": -0.28}, "O": {"coordination": 3.2, "bond_A": 2.092, "bader_charge_e": -1.36, "mean_born_charge_e": -2.57}}, "largest_shear_stress_that_the_held_shape_leaves_GPa": 1.3, "effective_polar_frequency_per_cm": 345, "ions'_part_of_the_permittivity_33": {"linear": 14.7, "between fields of ±1 MV/cm": 14.7}}}}, "changes": {"from": "Hf0.5Zr0.5O2, stress-free", "the polar phase's mean static permittivity": {"r²SCAN+rVV10": 0.2, "r²SCAN": 0.4, "PBEsol": 0.3, "LDA": 0.2, "HSE06": 0.6, "methods_agree_on_the_sign": "too close to tell"}, "the polar phase's e33, in C/m²": {"r²SCAN+rVV10": 0.16, "r²SCAN": 0.1, "PBEsol": 0.17, "LDA": 0.17, "HSE06": 0.09, "methods_agree_on_the_sign": "yes"}, "the polar phase's d33 with its plane clamped, in pm/V": {"r²SCAN+rVV10": 0.14, "r²SCAN": -0.02, "PBEsol": 0.2, "LDA": 0.21, "HSE06": -0.1, "methods_agree_on_the_sign": "no"}, "the tetragonal phase's mean static permittivity": {"r²SCAN+rVV10": -11.1, "r²SCAN": 17.8, "PBEsol": -11.1, "LDA": -5.8, "HSE06": 2.3, "methods_agree_on_the_sign": "no"}, "the monoclinic phase's mean static permittivity": {"r²SCAN+rVV10": 0.1, "r²SCAN": 0.3, "PBEsol": 0.1, "LDA": 0.0, "HSE06": 0.4, "methods_agree_on_the_sign": "too close to tell"}}, "r²SCAN+rVV10_structure_of_the_polar_phase": {"cell_A": [[10.517, 0.0, 0.0], [0.0, 10.076, 0.0], [0.0, 0.0, 10.139]], "fractional_positions": {"Sc": "0.9843 0.9885 0.9980", "Hf": "0.9822 0.9894 0.5014; 0.0134 0.7579 0.2469; 0.9936 0.4837 0.4970; 0.0162 0.2518 0.7520; 0.7287 0.7714 0.4934; 0.7462 0.2632 0.5127; 0.5089 0.7557 0.7459; 0.5152 0.7595 0.2489; 0.4817 0.4866 0.0065; 0.4761 0.5026 0.4940; 0.5164 0.2549 0.7624; 0.2654 0.9869 0.2487; 0.2285 0.7542 0.0005; 0.2312 0.7594 0.4976; 0.2324 0.2524 0.0027", "Zr": "0.0175 0.7590 0.7479; 0.9789 0.4758 0.9973; 0.0159 0.2508 0.2474; 0.7694 0.9863 0.7543; 0.7650 0.9981 0.2467; 0.7381 0.7556 0.0070; 0.7662 0.4919 0.2559; 0.7350 0.2587 0.0025; 0.4876 0.9884 0.0029; 0.4868 0.9997 0.5057; 0.5192 0.2594 0.2611; 0.2636 0.9877 0.7565; 0.2680 0.4869 0.7525; 0.2613 0.4895 0.2467; 0.2376 0.2512 0.4983", "P": "0.7695 0.5431 0.7109", "O": "0.8668 0.8372 0.8715; 0.8805 0.8490 0.6204; 0.8638 0.8574 0.3720; 0.8806 0.8492 0.1248; 0.9003 0.5569 0.7869; 0.8108 0.5930 0.5695; 0.9329 0.5918 0.3254; 0.8147 0.5820 0.0642; 0.8822 0.3231 0.8870; 0.9062 0.3435 0.6122; 0.8655 0.3572 0.3761; 0.8821 0.3558 0.1316; 0.9381 0.0744 0.8092; 0.8175 0.0867 0.5710; 0.9339 0.0887 0.3250; 0.8187 0.0877 0.0720; 0.6155 0.8747 0.8752; 0.6313 0.8977 0.6250; 0.6133 0.8967 0.3749; 0.6339 0.8891 0.1268; 0.6872 0.6436 0.7888; 0.5646 0.6648 0.5630; 0.6823 0.6630 0.3196; 0.5676 0.6554 0.0703; 0.6000 0.3724 0.8987; 0.6886 0.4185 0.6736; 0.6199 0.3976 0.4010; 0.6311 0.3937 0.1409; 0.6803 0.1470 0.8296; 0.5746 0.1743 0.5799; 0.6865 0.1627 0.3330; 0.5699 0.1491 0.0888; 0.3637 0.8490 0.8749; 0.3828 0.8565 0.6249; 0.3655 0.8556 0.3758; 0.3847 0.8523 0.1252; 0.4349 0.5894 0.8248; 0.3152 0.5959 0.5728; 0.4311 0.5904 0.3157; 0.3128 0.5863 0.0688; 0.3607 0.3514 0.8769; 0.4051 0.3667 0.6300; 0.3651 0.3601 0.3777; 0.3824 0.3498 0.1283; 0.4340 0.0872 0.8262; 0.3242 0.0938 0.5812; 0.4304 0.0928 0.3293; 0.3182 0.0851 0.0719; 0.1176 0.8881 0.8760; 0.1314 0.8886 0.6272; 0.1139 0.8925 0.3760; 0.1366 0.8851 0.1284; 0.1704 0.6497 0.8236; 0.0658 0.6547 0.5713; 0.1815 0.6575 0.3216; 0.0609 0.6531 0.0676; 0.1167 0.3923 0.8715; 0.1460 0.3876 0.6218; 0.1157 0.3896 0.3723; 0.1312 0.3905 0.1219; 0.1841 0.1560 0.8248; 0.0748 0.1491 0.5699; 0.1857 0.1558 0.3200; 0.0693 0.1541 0.0733"}}, "notes_on_the_results": {"doubts": ["The methods disagree widely on the tetragonal phase's mean static permittivity: from 40.4 to 95.1."]}, "run_times": ["one phase's search with PET-MAD, and its r²SCAN+rVV10 relaxations in our DFT code, 6 runs (96 atoms): 147 to 957 s each on 8 vCPUs (AMD EPYC, Intel Xeon).", "r²SCAN+rVV10 relaxations and responses to fields and strains, for 3 phases, in our DFT code (96 atoms): 4,271 s on 16 vCPUs (AMD EPYC).", "the phases relaxed again in r²SCAN, in our DFT code, with steps from PET-MAD (96 atoms): 139 s on 8 vCPUs (AMD EPYC).", "r²SCAN relaxations and responses to fields and strains, for 3 phases, in our DFT code (96 atoms): 5,202 s on 16 vCPUs (Intel Xeon).", "the phases relaxed again in PBEsol, in our DFT code, with steps from PET-MAD (96 atoms): 174 s on 8 vCPUs (AMD EPYC).", "PBEsol relaxations and responses to fields and strains, for 3 phases, in our DFT code (96 atoms): 1,617 s on 16 vCPUs (Intel Xeon).", "the phases relaxed again in LDA, in our DFT code, with steps from PET-MAD (96 atoms): 142 s on 8 vCPUs (AMD EPYC).", "LDA relaxations and responses to fields and strains, for 3 phases, in our DFT code (96 atoms): 2,067 s on 16 vCPUs (Intel Xeon).", "HSE06 relaxations and responses to fields and strains, for 3 phases, in our DFT code (96 atoms): 482 s on one H100."]}